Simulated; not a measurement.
{"material": "amorphous SiO₂/largely crystalline HfO₂ with an oxide layer of 50% Sn and 50% Sr", "family": "dipole layers between amorphous silica and largely crystalline hafnia", "design": {"dopant": "Sr", "codopant": "Sn", "share": 50}, "added_cations_1e14_per_cm2": {"Sn": 3.63, "Sr": 3.63}, "method": "Learned potentials made this structure. NEP89 quenched the two films, and PET-MAD relaxed them, and then, with every mass set to 25 u, melted the middle of the stack at 5000 K, held it at 3200 K for 4.5 ps, cooled it to 1400 K in 9 ps and then to 100 K, and relaxed it. r²SCAN at 500 eV (PAW, Γ point, dipole correction) then relaxed it for up to 12 steps, towards 0.12 eV/Å. Atoms tagged 0 stayed where the potentials put them, and those tagged 2 moved as one body. The undoped stacks' and crystalline oxides' values were calculated beforehand in the DFT code, with the same PAW files. A threshold shift is the vacuum step of a blank, which is the same stack with a layer of HfO₂, less this stack's.", "check_against_measurements": "This method missed its check: for six elements, differences between mean shifts were 0.32 V off, where 0.25 was allowed and predicting no change gives 0.44. That supports a large change's direction, and not its size. The other quantities are unchecked. No measured shift was compared for Sn. Measured with Sr alone, in other stacks: the most negative of five caps of unknown dose (Kirsch et al., Applied Physics Letters, 2008), whose shifts were 0.25 to 0.6 V in size (Sivasubramani et al., VLSI Symposium 2007).", "limits": "There is no silicon channel, gate metal or fixed charge, and the layer was put at the interface by hand. The potentials have no explicit long-range electrostatics. PET-MAD's energies favour large dipoles more than r²SCAN's do, so it probably exaggerates differences between layers. The slab's free faces can set its gap. The melt's height is fixed by an assumed volume for each oxide, which the added thickness mostly repeats.", "note": "This is one small glass. Its step scatters from glass to glass by 0.6 to 1.2 V, depending on the layer, so only the mean of many is a prediction. A state's shares are as the DFT code divides it among the atoms, and another division would give other shares.", "zero_of_the_shifts": "The blank only adds HfO₂ to HfO₂, which should shift nothing, yet its vacuum step lies 0.26 ± 0.05 V from that of the stack with no layer, for an unknown cause. So the zero of these shifts is unsure by about that much, and those from the blank were mostly more negative than the measured ones.", "threshold_shift_of_all_cells_V": {"mean": -0.624, "standard_error": 0.077, "cells": 123, "mean_from_the_stack_with_no_layer": -0.378}, "r2SCAN": {"vacuum_step_hafnia_less_silica_eV": 0.781, "slab_gap_eV": 2.784, "highest_filled_state_shares": {"O": 0.95, "Si": 0.0, "Hf": 0.02, "Sn": 0.02, "Sr": 0.01}, "lowest_empty_state_shares": {"O": 0.62, "Si": 0.12, "Hf": 0.03, "Sn": 0.19, "Sr": 0.04}, "threshold_shift_V": -1.577, "largest_force_left_eV_per_angstrom": 0.053, "dopants": {"Sn": {"effective_coordination_number": 4.98, "oxygen_bond_angstrom": 2.038, "share_of_its_oxygens_on_Si": 0.35, "share_of_its_oxygens_on_Hf": 0.6}, "Sr": {"effective_coordination_number": 4.81, "oxygen_bond_angstrom": 2.496, "share_of_its_oxygens_on_Si": 0.53, "share_of_its_oxygens_on_Hf": 0.53}}, "Si_O_Si_bridges": 42, "oxygens_on_one_Si": 12, "O_O_bonds": 0}, "structure_from_the_learned_potentials": {"cell_angstrom": [10.5, 10.5, 29.0], "elements": "O Si O O Si O O O Si O O O Si Si O O Si O O Si Si Si O O O O O O O Si Si O O Si O Si Si O Si O O O O O O O Si O O Si O Si O Si O Si O O O Si O O O Si O O Si Si O O O O O O Hf O O Hf O Hf O Hf O O Hf O O O O O O Hf O O Hf Hf O O Hf O Hf O O O O O O Hf Hf Hf O Hf O Hf Hf O Hf O O O O Hf O O O Hf Hf O O Hf O O O Hf O O Hf O O O Hf O O O O Sn O O Sr O Sn O O Sn O Sr Sr Sr O Sn O O O O", "tags": "11101001111001111000000001101101110011010000100011111010011010010000101122212222121121212211212111112211211111222112112211221221122212111222122111111111111111111111", "positions_angstrom": [[0.233, 8.273, 12.186], [9.31, 8.914, 11.668], [5.984, 6.15, 9.172], [5.727, 4.44, 7.308], [4.503, 8.534, 11.534], [9.86, 3.636, 5.908], [4.069, 10.345, 7.646], [8.185, 8.035, 10.808], [0.945, 3.73, 16.837], [6.87, 3.803, 9.689], [5.347, 10.004, 11.423], [3.89, 1.062, 5.304], [5.192, 7.603, 6.092], [5.968, 0.904, 10.813], [1.424, 7.144, 10.243], [3.25, 5.704, 9.107], [1.62, 5.892, 9.239], [2.062, 2.992, 5.657], [9.553, 6.292, 6.066], [6.739, 4.906, 8.465], [4.602, 10.347, 6.101], [10.162, 10.208, 6.534], [0.714, 2.523, 7.844], [4.682, 3.587, 5.22], [3.867, 2.398, 7.562], [8.927, 9.884, 12.904], [3.151, 1.255, 12.735], [0.279, 1.008, 5.736], [8.826, 2.193, 8.854], [8.646, 8.776, 9.347], [3.622, 2.554, 5.943], [1.914, 6.269, 12.764], [5.241, 2.184, 11.497], [8.986, 9.766, 14.606], [6.201, 0.14, 6.269], [4.479, 6.776, 8.936], [1.652, 7.503, 11.802], [0.457, 1.957, 10.348], [4.22, 1.172, 8.588], [3.304, 1.49, 9.971], [7.399, 4.626, 5.332], [4.439, 8.884, 5.394], [8.222, 4.952, 7.779], [5.248, 6.187, 5.297], [5.708, 1.016, 9.206], [1.017, 6.368, 7.773], [5.783, 4.693, 5.715], [9.318, 7.638, 8.401], [3.213, 3.726, 11.825], [0.226, 3.503, 10.987], [2.829, 8.688, 11.904], [3.61, 2.187, 11.491], [2.737, 9.928, 14.824], [8.778, 4.847, 6.232], [8.346, 0.597, 15.248], [7.301, 9.563, 6.771], [8.658, 9.953, 5.993], [0.885, 4.605, 9.958], [0.644, 3.501, 12.545], [10.303, 7.266, 7.157], [7.514, 1.422, 10.973], [10.142, 0.188, 8.088], [4.367, 7.405, 7.462], [8.034, 2.747, 10.139], [7.586, 9.566, 8.374], [0.325, 8.695, 6.503], [10.347, 1.604, 8.855], [0.586, 2.57, 6.228], [9.08, 3.618, 11.042], [6.732, 8.081, 6.369], [9.637, 9.76, 10.279], [4.408, 7.967, 10.01], [8.703, 9.517, 21.766], [5.204, 6.794, 21.965], [1.704, 8.268, 23.351], [7.154, 8.316, 20.069], [3.446, 1.873, 23.775], [10.45, 0.432, 22.245], [5.197, 4.265, 21.768], [10.45, 5.681, 22.252], [6.595, 4.764, 14.663], [5.206, 8.268, 23.355], [3.385, 5.37, 19.985], [1.665, 2.624, 17.8], [6.952, 0.43, 22.252], [2.0, 7.598, 18.988], [6.949, 1.87, 23.78], [6.918, 0.366, 20.211], [10.454, 9.564, 23.718], [1.702, 6.794, 21.963], [5.14, 7.533, 12.583], [5.471, 9.604, 19.586], [1.7, 1.544, 21.959], [3.065, 7.501, 16.439], [8.698, 3.017, 23.356], [1.466, 9.445, 19.668], [4.899, 7.754, 18.701], [6.51, 5.617, 19.991], [4.19, 0.928, 14.679], [8.753, 6.251, 18.016], [1.698, 3.016, 23.352], [6.957, 9.564, 23.728], [0.086, 9.746, 14.923], [7.198, 9.344, 17.93], [3.453, 7.124, 23.775], [6.951, 3.112, 19.321], [3.392, 10.396, 19.948], [5.259, 4.033, 19.621], [8.584, 9.825, 19.583], [3.484, 6.46, 18.139], [10.45, 1.869, 23.776], [3.451, 5.681, 22.25], [8.702, 6.794, 21.964], [3.269, 1.287, 18.148], [1.626, 3.899, 19.71], [8.7, 1.547, 21.963], [8.81, 2.808, 18.707], [0.132, 7.601, 16.642], [3.456, 9.566, 23.726], [10.455, 7.122, 23.779], [9.824, 3.574, 17.078], [0.14, 6.685, 18.555], [5.209, 9.515, 21.77], [5.202, 1.543, 21.966], [3.529, 2.74, 19.556], [8.704, 8.268, 23.353], [6.951, 5.68, 22.253], [10.472, 0.208, 20.148], [4.766, 4.819, 17.697], [3.451, 0.43, 22.249], [6.941, 4.312, 23.729], [1.708, 9.515, 21.765], [1.891, 10.174, 17.748], [5.198, 3.018, 23.354], [5.232, 2.504, 14.158], [6.733, 6.82, 16.594], [6.891, 6.987, 18.622], [8.692, 4.267, 21.771], [6.955, 7.12, 23.78], [1.698, 4.265, 21.769], [5.322, 3.776, 15.715], [10.443, 4.312, 23.725], [3.446, 4.315, 23.726], [6.818, 2.567, 16.542], [3.821, 4.84, 14.508], [2.136, 4.437, 13.571], [1.269, 3.653, 15.262], [10.098, 8.408, 19.366], [1.19, 0.076, 12.921], [8.164, 8.431, 14.94], [1.601, 8.897, 16.125], [1.488, 5.073, 17.757], [5.156, 0.491, 18.096], [8.655, 6.748, 15.927], [9.494, 5.47, 14.82], [8.639, 3.303, 14.809], [5.438, 4.851, 12.564], [5.227, 7.866, 15.054], [8.618, 0.934, 18.175], [6.919, 0.556, 16.8], [0.293, 5.5, 20.12], [10.41, 2.93, 19.81], [5.628, 10.288, 15.369], [3.826, 1.976, 16.317]]}, "structure_after_r2SCAN": {"cell_angstrom": [10.5, 10.5, 29.0], "elements": "O Si O O Si O O O Si O O O Si Si O O Si O O Si Si Si O O O O O O O Si Si O O Si O Si Si O Si O O O O O O O Si O O Si O Si O Si O Si O O O Si O O O Si O O Si Si O O O O O O Hf O O Hf O Hf O Hf O O Hf O O O O O O Hf O O Hf Hf O O Hf O Hf O O O O O O Hf Hf Hf O Hf O Hf Hf O Hf O O O O Hf O O O Hf Hf O O Hf O O O Hf O O Hf O O O Hf O O O O Sn O O Sr O Sn O O Sn O Sr Sr Sr O Sn O O O O", "tags": "11101001111001111000000001101101110011010000100011111010011010010000101122212222121121212211212111112211211111222112112211221221122212111222122111111111111111111111", "positions_angstrom": [[0.218, 8.369, 12.164], [9.315, 9.011, 11.624], [5.979, 6.144, 9.178], [5.727, 4.44, 7.308], [4.456, 8.62, 11.446], [9.86, 3.636, 5.908], [4.069, 10.345, 7.646], [8.184, 8.111, 10.796], [0.852, 3.896, 16.575], [6.871, 3.801, 9.664], [5.295, 10.084, 11.37], [3.89, 1.062, 5.304], [5.192, 7.603, 6.092], [5.95, 0.961, 10.769], [1.376, 7.206, 10.188], [3.242, 5.726, 9.12], [1.613, 5.927, 9.239], [2.062, 2.992, 5.657], [9.553, 6.292, 6.066], [6.739, 4.906, 8.465], [4.602, 10.347, 6.101], [10.162, 10.208, 6.534], [0.714, 2.523, 7.844], [4.682, 3.587, 5.22], [3.867, 2.398, 7.562], [8.959, 10.129, 12.715], [3.096, 1.457, 12.6], [0.279, 1.008, 5.736], [8.827, 2.195, 8.833], [8.662, 8.793, 9.331], [3.622, 2.554, 5.943], [1.907, 6.384, 12.672], [5.228, 2.284, 11.35], [8.961, 9.992, 14.414], [6.201, 0.14, 6.269], [4.479, 6.776, 8.936], [1.622, 7.617, 11.735], [0.454, 1.966, 10.334], [4.22, 1.172, 8.588], [3.282, 1.521, 9.909], [7.399, 4.626, 5.332], [4.439, 8.884, 5.394], [8.222, 4.952, 7.779], [5.248, 6.187, 5.297], [5.722, 1.031, 9.154], [1.017, 6.368, 7.773], [5.783, 4.693, 5.715], [9.318, 7.638, 8.401], [3.221, 3.888, 11.63], [0.22, 3.534, 10.927], [2.794, 8.802, 11.774], [3.606, 2.342, 11.364], [2.714, 10.108, 14.572], [8.778, 4.847, 6.232], [8.28, 0.812, 15.006], [7.301, 9.563, 6.771], [8.658, 9.953, 5.993], [0.852, 4.633, 9.891], [0.692, 3.539, 12.446], [10.303, 7.266, 7.157], [7.503, 1.438, 10.946], [10.142, 0.188, 8.088], [4.367, 7.405, 7.462], [8.032, 2.751, 10.118], [7.586, 9.566, 8.374], [0.325, 8.695, 6.503], [10.347, 1.604, 8.855], [0.586, 2.57, 6.228], [9.077, 3.628, 11.006], [6.732, 8.081, 6.369], [9.687, 9.777, 10.204], [4.406, 8.027, 9.932], [8.582, 9.759, 21.408], [5.083, 7.036, 21.607], [1.584, 8.511, 22.993], [7.042, 8.51, 19.731], [3.325, 2.115, 23.417], [10.33, 0.674, 21.887], [5.076, 4.507, 21.41], [10.33, 5.923, 21.894], [6.618, 4.911, 14.443], [5.085, 8.51, 22.997], [3.278, 5.604, 19.641], [1.55, 2.78, 17.524], [6.831, 0.672, 21.894], [1.9, 7.815, 18.618], [6.829, 2.112, 23.422], [6.799, 0.561, 19.85], [10.333, 9.806, 23.36], [1.581, 7.036, 21.605], [5.09, 7.607, 12.47], [5.364, 9.786, 19.266], [1.58, 1.787, 21.601], [2.96, 7.654, 16.096], [8.577, 3.259, 22.998], [1.346, 9.648, 19.332], [4.824, 7.965, 18.286], [6.407, 5.844, 19.627], [4.148, 1.153, 14.476], [8.664, 6.416, 17.638], [1.577, 3.258, 22.994], [6.836, 9.806, 23.37], [0.054, 10.027, 14.738], [7.148, 9.518, 17.59], [3.333, 7.366, 23.417], [6.818, 3.301, 19.04], [3.277, 10.621, 19.616], [5.154, 4.253, 19.314], [8.488, 10.027, 19.261], [3.392, 6.654, 17.817], [10.33, 2.112, 23.418], [3.331, 5.923, 21.892], [8.582, 7.037, 21.606], [3.185, 1.492, 17.881], [1.502, 4.106, 19.4], [8.58, 1.789, 21.605], [8.675, 3.036, 18.394], [0.068, 7.756, 16.267], [3.335, 9.809, 23.368], [10.334, 7.364, 23.421], [9.727, 3.77, 16.753], [0.041, 6.895, 18.196], [5.088, 9.757, 21.412], [5.081, 1.785, 21.608], [3.434, 2.965, 19.247], [8.584, 8.51, 22.995], [6.83, 5.922, 21.895], [10.364, 0.423, 19.786], [4.692, 5.028, 17.372], [3.33, 0.673, 21.891], [6.821, 4.555, 23.371], [1.587, 9.758, 21.407], [1.816, 10.376, 17.426], [5.077, 3.26, 22.996], [5.21, 2.702, 13.919], [6.66, 7.01, 16.219], [6.818, 7.202, 18.261], [8.572, 4.509, 21.413], [6.835, 7.362, 23.422], [1.578, 4.507, 21.411], [5.309, 3.97, 15.511], [10.323, 4.554, 23.368], [3.326, 4.558, 23.368], [6.796, 2.772, 16.313], [3.828, 5.009, 14.32], [2.161, 4.561, 13.418], [1.23, 3.805, 15.019], [9.99, 8.614, 18.994], [1.149, 0.272, 12.724], [8.172, 8.62, 14.631], [1.538, 9.079, 15.847], [1.394, 5.25, 17.442], [5.062, 0.665, 17.768], [8.57, 6.889, 15.559], [9.434, 5.678, 14.393], [8.597, 3.469, 14.539], [5.463, 5.032, 12.42], [5.093, 8.128, 14.875], [8.525, 1.152, 17.882], [6.859, 0.759, 16.546], [0.18, 5.728, 19.762], [10.276, 3.165, 19.48], [5.6, 10.51, 15.092], [3.773, 2.235, 16.074]]}, "run_times": ["melt and quench of 2 cells with the learned potential PET-MAD, 64 runs (164 atoms): 2,154 to 6,388 s each on 4 vCPUs (AMD EPYC, Intel Xeon).", "r²SCAN relaxation, 127 runs (164 atoms): 113 to 1,072 s each on 16 vCPUs (AMD EPYC, Intel Xeon).", "HSE06 single point, 3 runs (164 atoms): 432 to 1,224 s each on 16 vCPUs (AMD EPYC, Intel Xeon)."]}